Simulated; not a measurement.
{"fragment": "CH3", "formula": "CH3", "covered_by": "Ir*, 30 in the cell, or 19.1 a nm²", "face": "IrSi(011)", "about": "Part of a network of reactions for the thermal atomic layer deposition of IrSi on itself. The slab was cut from the crystal at rev-vdW-DF2's lattice (a = 5.556, b = 3.295, c = 6.265 Å), and is 7.4 Å thick, with its lowest 50% of atoms held and Si outermost. In rev-vdW-DF2 it had the lowest surface energy, by only 1 to 3%, of 38 endings of 9 low-index faces that aren't polar, each in its smallest cell, at chemical potentials midway between those of the film's equilibria with its two neighbouring solids. In rev-vdW-DF2's tests of this slab with Cl, CO and an adatom, a finer k-mesh than the energies' moved an energy of adsorption by up to 0.03 eV (1.6%), and more held layers by 0.07 eV (4.1%), where the percentages are of those energies' mean size.", "method": "Plane-wave PAW DFT in our DFT code. rev-vdW-DF2 made the structures and vibrations, from starts that learned potentials proposed, and r²SCAN+rVV10, optB88-vdW and RPBE are single points on those structures. optB88-vdW is close kin to rev-vdW-DF2, so their agreement shows little. RPBE has no dispersion, so it binds large fragments too weakly, to the slab and to each other. A star marks what is adsorbed. Energies are electronic, with no zero-point energy unless they say so. PET-MAD ran with D3 dispersion. The slab is Ir48Si48, with its lowest 48 atoms held, in a cell of 1.57 nm² by 25 Å, with a dipole correction. Its k-mesh is 2×2 shifted for structures and 2×2 shifted for energies, which are extrapolated from a Gaussian smearing of 0.2 eV. Each energy had a search for lower electronic states. rev-vdW-DF2's also tested for a magnet, and the other methods have spin only where it found one. In a bond or a structure the slab's atoms are marked (s) and the layer's (l), and z is from the slab's highest atom under the layer alone. Atoms count as bonded within 1.22 times the sum of their covalent radii plus 0.1 Å, and hollows of different stacking aren't told apart. Wavenumbers are with the slab held still, so by the reduced mass the stretch of a bond to one of its atoms is too low, by up to about half where that atom is much the lighter. The layer is held still too, so the stretch of a heavy atom's bond to one of its light atoms can be several times too low. The layer serves as the surface. Its atoms stay near their places in the lowest arrangement found in which all touch the slab, and none of the slab's moves by over about 1.8 Å. Each energy is taken against that layer alone. Whatever the equation names is added to the whole layer. Whether such a layer would form, or last at a process's temperature, isn't tested here.", "the_layer_alone_in_rev-vdW-DF2": {"copies_by_their_bonds": {"Ir to 1 Si": 10, "Ir to 1 Ir and 2 Si": 6, "no bond to the slab": 4, "Ir to 1 Ir": 2, "Ir to 1 Ir and 1 Si": 2, "Ir to 2 Ir and 1 Si": 2, "Ir to 4 Ir and 2 Si": 2, "Ir to 4 Ir and 3 Si": 2}, "contacts_of_bonding_length_between_copies": {"Ir–Ir": 92}}, "known_errors": ["Against 9 binding energies of H, O and small molecules on Ru, Rh and Ir, derived from measurements, the mean absolute error was 0.33 eV (29% of the mean size) in rev-vdW-DF2, 0.49 (43%) in r²SCAN+rVV10, 0.33 (29%) in optB88-vdW and 0.29 (25%) in RPBE. In rev-vdW-DF2, all of them were too strong. RPBE's error is mostly that of NH₃ and two alkanes, which it binds too weakly or not at all. In rev-vdW-DF2, 7 differences between them of over 0.2 eV (0.61 on average) were 25% off, and 100% had the right sign. So rev-vdW-DF2 missed our pass mark (0.2 eV and 25%, with differences under 50% off and 85% right in sign). Trends between faces are barely tested. No measured case had a halogen, a precursor or a large ligand, or was on Mo or a compound.", "That check is of clean faces. Among spectators only two values were checked, water's binding among O on Ru and CO's barrier to burning among O on Rh (with 0.44 of a layer, against the measured 0.5), and the mean absolute error was 0.18 eV (20% of the mean size) in rev-vdW-DF2, 0.33 (37%) in r²SCAN+rVV10, 0.18 (21%) in optB88-vdW and 0.27 (30%) in RPBE. These are too few for a pass.", "A lower arrangement may exist. A fragment that is no step's reactant has seldom had such a start.", "Of 161 random states and tops on covered faces, a search twice as long from another seed found one lower by over 0.1 eV for 29 (18%), by 1.12 eV at most, and only a higher one for 25. It found one for 1 of the 2 that had none.", "In 14 random cases with no spin in the narrower cells, VASP's r²SCAN+rVV10 gave the saddles' heights over their two ends within 0.008 eV of this program's on average (1.0% of their mean size), and 0.04 eV at worst."], "search": "The learned potential PET-MAD relaxed 32 starts, and then 16 changes to the lowest. Another learned potential relaxed the lowest again, with more starts. DFT relaxed 5 of the proposed structures.", "reaction": "CH3(g) → CH3*", "its_energy_eV": {"covered": {"rev-vdW-DF2": -2.64, "r²SCAN+rVV10": -2.57, "optB88-vdW": -2.59, "RPBE": -2.23, "range": "0.41 eV, 16% of their mean size (0.07 eV without RPBE)", "signs": "agree"}, "clean": {"rev-vdW-DF2": -2.7, "r²SCAN+rVV10": -2.71, "optB88-vdW": -2.66, "RPBE": -2.3}}, "rise_from_the_clean_face_eV": {"rev-vdW-DF2": 0.06, "r²SCAN+rVV10": 0.15, "optB88-vdW": 0.06, "RPBE": 0.07, "range": "0.09 eV, of values near zero (0.09 eV without RPBE)", "signs": "agree"}, "in_rev-vdW-DF2": {"bonded": "C to 1 Ir", "bonded_on_the_clean_face": "C to 1 Si", "bonds_to_the_slab_Å": {"C1–Ir(l)": [2.05]}, "own_bonds_Å": {"C1–H2": 1.1, "C1–H3": 1.1, "C1–H4": 1.1}, "bader_charge_e": -0.07, "bader_charges_e": {"C1": -0.17, "H2": 0.03, "H3": 0.03, "H4": 0.03}, "work_function_eV": {"the_layer_alone": 5.57, "with_it": 5.36}, "wavenumbers_cm-1": "97 120 131 517 682 727 1167 1354 1381 2916 3001 3031", "structure_Å": "C1 0.00 0.00 4.59; H2 -0.47 0.96 4.84; H3 -0.72 -0.82 4.70; H4 0.88 -0.17 5.24; Ir(l) 0.80 0.02 2.70"}, "doubts": ["Some of these results are doubtful; see the notes after them."], "notes_on_the_results": {"doubts": ["In rev-vdW-DF2 1 of 5 starts of CH3* didn't stay as they were. The lowest of those became CH2* + H*, 0.24 eV below the given state, which may be short-lived."]}, "run_times": ["a search for a fragment's layers with the learned potential PET-MAD (132 atoms): 4,849 s on 16 vCPUs (AMD EPYC).", "anneals by molecular dynamics, and relaxations with a learned potential, and not DFT (126 atoms): 136 s on one shared H100.", "relaxations with a learned potential, and not DFT, 2 runs (126 to 130 atoms): 2 to 7 s each on one shared H100.", "rev-vdW-DF2 relaxation of a slab in our DFT code, 10 runs (126 to 130 atoms): 187 to 947 s each on 16 vCPUs (AMD EPYC, Intel Xeon).", "rev-vdW-DF2 single point on a slab in our DFT code, with a search for lower electronic states, 3 runs (126 to 130 atoms): 58 to 546 s each on 16 vCPUs (AMD EPYC, Intel Xeon).", "a search for a fragment's poses with the learned potential PET-MAD (130 atoms): 159 s on 16 vCPUs (Intel Xeon).", "r²SCAN+rVV10 single point on a slab in our DFT code, with a search for lower electronic states, 2 runs (126 to 130 atoms): 218 to 339 s each on 16 vCPUs (AMD EPYC).", "optB88-vdW single point on a slab in our DFT code, with a search for lower electronic states, 2 runs (126 to 130 atoms): 82 to 128 s each on 16 vCPUs (AMD EPYC, Intel Xeon).", "RPBE single point on a slab in our DFT code, with a search for lower electronic states, 2 runs (126 to 130 atoms): 43 to 68 s each on 16 vCPUs (AMD EPYC).", "rev-vdW-DF2 force constants of an adsorbate by finite differences in our DFT code (130 atoms): 712 s on 16 vCPUs (AMD EPYC)."]}